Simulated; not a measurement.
{"film": "amorphous In–Zn oxide (In:Zn = 1:5)", "defect": "one added H", "method": "Plane-wave PAW DFT in VASP 6.6.1, with the potentials In_d, Ga_d_GW, Zn, O and H, at 450 eV, in a periodic amorphous cell of about 72 metal atoms, made self-consistent at the one k-point (¼, ¼, ¼). Each run begins with a rough one in PBEsol, which in a charged cell gives a BRMIX warning, as it starts from neutral atoms. Every run is a single point at a structure that r²SCAN relaxed in our DFT code, in a cell that a learned potential had quenched. A defect's structure is a minimum from a search about one site. It needn't be the lowest there, nor its charge the stable one. The cell has one defect for about 100 O, and a uniform background cancels any charge. Its O are matched to the perfect film's by the least movement, which also names any vacant site, and a distance from the defect is from the nearest of that site and its H. r²SCAN and LAK are meta-GGAs, and HSE06 is a screened hybrid. A quadrupole coupling, as NMR sees it, is C_Q = eQV_zz/h, where V_zz is the largest principal value in size of the electric field gradient at the nucleus, with the atoms at rest and no spin. η is that tensor's asymmetry, from 0 to 1, and near 1 the sign of C_Q means little. Q is 2.85783 for ²H, −25.58 for ¹⁷O, 772 for ¹¹⁵In, 107 for ⁷¹Ga and 122 for ⁶⁷Zn, in mb (Pyykkö, Mol. Phys. 116, 1328, 2018), the last good to 8%. The cores are frozen, so their polarisation is left out. The atoms described are any H, any hydroxyl's O, the nearest metal to any H on metal and, where electrons are trapped, the nearby metal or pair of metals whose spheres gain most s electrons in r²SCAN. Beside an H, those must also match the metals that hold the electrons in our DFT code. If that leaves no O or no metal, the most changed one is added, which is that within 4 Å whose 1s level the defect moves most, up or down. In, Ga and Zn count as bonded to O within 2.65, 2.35 and 2.5 Å, and to H within 2.45, 2.2 and 2.25, and H to O within 1.3.", "film's_making": "The film is modelled by 6 cubic, periodic and stoichiometric cells of 150 atoms, with no surface and no hydrogen of their own. A learned potential cooled each from a melt, at 30 K/ps from 1,900 to 700 K, at no pressure. Most compositions were cooled more slowly, but those like this one then tend to crystallise. 2 more of this film's cells were dropped for beginning to crystallise. r²SCAN relaxed the cells to zero pressure, though a cube keeps a shear stress of about 1 GPa, and aged them: it put a vacancy (neutral, and +2) or a proton at each O, or a hydride beside each metal atom, relaxed, undid that and relaxed again, and kept any form that was over 0.04 eV lower with no O–O or metal–metal bond. A wider search can still find lower ones. A sputtered or ALD film isn't made so, and its structure may differ.", "known_errors": "Against PySCF's r²SCAN with all electrons in 11 small molecules, the gradients at In, Ga and Zn were on average 10 to 12% too small with the usual potentials, and 2 to 4% with semicore ones, which free the next s and p shells. With either they were about 4% too small at O, and 3% too large at H. In four cells of amorphous InGaZnO₄, semicore potentials raised In's by 10%, Ga's by 9% and Zn's by 4%. No value here is corrected for that. In five defects' cells with the usual potentials, a cutoff of 600 eV or four k-points moved an element's in r²SCAN by under 1% on average. No larger cell was tried, and no second code has repeated a film.", "lab_check": "Against seven measured couplings of Zn, Ga and O in crystalline oxides and hydroxides, r²SCAN's median miss was 20%, which misses our bar of 15%, LAK's 20% and HSE06's 18%. r²SCAN's were 20 to 26% too small at three Ga, 43% at the one Zn, and up to 17% too large at three O. With semicore potentials, which we tried afterwards, its median miss was 18%. We found none at In or H, or in a film.", "series": "Quadrupole couplings: added H atoms in amorphous In–Zn oxide (In:Zn = 1:5)", "cell": {"name": "cell 1, site 129", "atoms_with_no_defect": "In12 Zn60 O78", "side_Å": 12.31, "film's_density_g/cm³": 5.92}, "charge": "+1", "hydrogen_is": "a hydroxyl", "atoms_within_4_Å_of_the_defect_or_described_below,_by_their_numbers_in_this_cell,_xyz_in_Å": "H 150: 0.00 0.00 0.00; O 117: -0.53 0.66 0.49; O 129: 1.28 -0.63 -1.30; Zn 39: 0.55 1.29 2.03; Zn 20: -0.24 -0.03 -2.51; Zn 30: -1.00 2.18 -0.85; Zn 66: -2.33 0.01 1.09; Zn 46: 2.69 0.28 0.00; O 75: -1.95 0.86 -1.94; Zn 67: 1.04 -2.56 -0.89; O 87: 2.30 1.65 1.30; O 102: 0.86 -0.33 3.02; O 96: -2.51 -1.95 1.22; O 91: 1.00 -3.11 1.06; Zn 19: -1.01 -3.11 1.09; Zn 21: 1.89 -1.88 2.25; O 103: -0.74 -3.28 -1.01; O 81: 3.37 -1.35 1.00; O 108: -1.65 3.37 0.54; O 114: -3.66 1.27 0.50; O 124: -1.33 -1.45 -3.38; O 126: 0.08 3.46 -1.90; Zn 56: 2.98 -1.19 -2.32", "nuclei": [{"nucleus": "²H of atom 150", "is": "a hydroxyl's H", "neighbours_(and_how_many_O_each_metal_has)": "nearest O at 0.977 and 1.93 Å; its O has Zn at 1.99 Å (4 O), Zn at 2.00 Å (4 O), Zn at 2.08 Å (4 O)", "C_Q_MHz": {"r²SCAN": 0.256, "LAK": 0.256, "HSE06": 0.257}, "η": {"r²SCAN": 0.02, "LAK": 0.03, "HSE06": 0.02}}, {"nucleus": "¹⁷O of atom 117", "is": "a hydroxyl's O", "neighbours_(and_how_many_O_each_metal_has)": "Zn at 1.99 Å (4 O), Zn at 2.00 Å (4 O), Zn at 2.08 Å (4 O); H at 0.977 Å", "from_the_defect_Å": 0.98, "in_the_perfect_film": "Zn at 1.89 Å (4 O), Zn at 1.91 Å (4 O), Zn at 1.93 Å (4 O)", "moved_from_there_Å": 0.1, "in_the_perfect_film_in_r²SCAN": {"C_Q_MHz": 2.97, "η": 0.58}, "C_Q_MHz": {"r²SCAN": -5.61, "LAK": -5.89, "HSE06": -5.69}, "η": {"r²SCAN": 0.24, "LAK": 0.25, "HSE06": 0.22}}, {"nucleus": "⁶⁷Zn of atom 39", "is": "the most changed metal within 4 Å", "neighbours": "O at 1.92, 1.93, 1.93 and 1.99 Å; nearest metal Zn at 3.12 Å", "from_the_defect_Å": 2.47, "in_the_perfect_film": "O at 1.89, 1.96, 1.97 and 1.98 Å; nearest metal Zn at 3.01 Å", "moved_from_there_Å": 0.17, "in_the_perfect_film_in_r²SCAN": {"C_Q_MHz": -13.1, "η": 0.88}, "C_Q_MHz": {"r²SCAN": -11.3, "LAK": -11.5, "HSE06": -12.1}, "η": {"r²SCAN": 0.55, "LAK": 0.56, "HSE06": 0.54}}], "other_atoms_within_4_Å": {"columns": "the atom (and its neighbours), its distance from the defect in Å, C_Q in MHz in the perfect film in r²SCAN, the same here in r²SCAN, LAK and HSE06, and η here in r²SCAN", "rows": ["O 129 (Zn4) 1.93 -2.14 -2.05 -1.92 -2.13 0.56", "Zn 20 (4 O) 2.52 -14.8 10.7 11.0 10.7 0.47", "Zn 30 (4 O) 2.55 23.9 27.6 28.3 28.1 0.32", "Zn 66 (4 O) 2.57 22.5 17.4 17.7 17.6 0.64", "Zn 46 (4 O) 2.70 -20.7 18.0 18.4 18.3 0.71", "O 75 (InZn3) 2.88 5.83 5.91 5.50 6.15 0.42", "Zn 67 (4 O) 2.90 -20.4 -17.7 -18.0 -18.5 0.98", "O 87 (InZn2) 3.12 4.73 5.05 4.68 5.30 0.78", "O 102 (InZn3) 3.16 -1.95 -2.01 -1.87 -2.19 0.32", "O 96 (InZn3) 3.41 -2.45 -2.48 -2.42 -2.57 0.24", "O 91 (InZn3) 3.43 -0.78 0.95 0.91 0.96 0.90", "Zn 19 (4 O) 3.45 -25.0 -24.4 -24.7 -25.6 0.68", "Zn 21 (4 O) 3.49 -19.2 -20.0 -20.4 -20.9 0.69", "O 103 (Zn4) 3.51 -2.50 -2.42 -2.30 -2.46 0.61", "O 81 (InZn3) 3.76 1.98 2.14 2.03 2.26 0.61", "O 108 (Zn4) 3.79 2.07 2.17 2.04 2.28 0.70", "O 114 (Zn4) 3.91 1.37 -1.69 -1.61 -1.75 0.92", "O 124 (InZn3) 3.91 2.61 2.78 2.59 2.91 0.44", "O 126 (InZn3) 3.95 -1.73 -1.61 -1.51 -1.75 0.94", "Zn 56 (5 O) 3.96 23.0 17.3 17.7 17.7 0.71"]}, "run_times": ["r²SCAN ground state, with core levels and field gradients, in VASP, 2 runs (150 to 151 atoms): 423 to 479 s each on 16 vCPUs (AMD EPYC).", "LAK ground state, with core levels and field gradients, in VASP (151 atoms): 538 s on 16 vCPUs (AMD EPYC).", "HSE06 ground state, with core levels and field gradients, in VASP (151 atoms): 2,210 s on 16 vCPUs (AMD EPYC)."]}